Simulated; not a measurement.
{"formula": "GaAl3As4", "space_group": "P-43m", "property": "point defect", "of": {"defect": "Al vacancy"}, "method": {"name": "HSE06 supercell at one k-point, with the atoms held where r²SCAN left them after a search in PBEsol, and corrected for its size", "program": "VASP 6.6.1, with our DFT code for the band gap and the permittivities, and pydefect 0.10.1 for the correction", "known_error": "This sort of defect wasn't checked systematically, but donors' levels deeper than 0.1 eV were 0.3 eV from measured ones on average, and anion vacancies' 0.5 eV; it binds localised holes less deeply than our study in r²SCAN, by up to 2 eV in the widest gaps."}, "notes": ["At a charge of −1 or above, the vacancy's holes can bond the anions around it in many ways. So further starting structures brought those anions together, or moved one towards the empty site. The most promising new structures, if any, were also relaxed in r²SCAN, and count where it finds them clearly lower. A still lower one isn't ruled out.", "The remaining notes are on the crystal's structure and ground state.", "The gap in r²SCAN is typically 20 to 30% too narrow, by our tests."], "caution": "Some of these results are doubtful; see the notes after them.", "structure": {"cell": {"a": 5.677}, "sites": [["Ga", "1a", 0, 0, 0], ["Al", "3c", 0, 0.5, 0.5], ["As", "4e", 0.2504, 0.2504, 0.2504]], "relaxed_in": "r²SCAN", "starting_structure": "an ordered model of a disordered alloy, made by putting other elements into a structure from the Materials Project or the Crystallography Open Database and relaxing it with the learned potential PET-OMat"}, "values": {"host_band_gap_eV": 1.9, "stable_charges": [3, 1, -1, -2, -3], "transition_levels": [{"charges": "+3/+1", "above_valence_band_eV": 0.45, "below_conduction_band_eV": 1.45}, {"charges": "+1/-1", "above_valence_band_eV": 0.82, "below_conduction_band_eV": 1.08}, {"charges": "-1/-2", "above_valence_band_eV": 0.91, "below_conduction_band_eV": 0.99}, {"charges": "-2/-3", "above_valence_band_eV": 1.3, "below_conduction_band_eV": 0.6}]}, "ground_state": {"method": "r²SCAN", "program": "our DFT code", "energy_above_hull_meV_per_atom": 3, "magnetic_order": "none"}, "notes_on_the_results": {"notes": ["Charges from +3 to −3 were calculated, in a supercell of 48 atoms whose images lie 9.8 Å apart. There, at one mean-value k-point, away from Γ, VASP relaxed 38 defect structures with PBEsol, and then, with r²SCAN, the best at each charge that the defect held. A relaxation stops, often at its first step in the second functional, once it is predicted to gain under 4 meV more in the first or 8 meV in the second, and that gain is counted. One that runs out of steps may have up to 50 meV left. The size correction (after Kumagai and Oba) uses a static permittivity of 11.0.", "VASP then ran HSE06 on eight of the defect's structures and on the perfect cell, with the atoms held. Those are the states that were stable in r²SCAN or might become so, and the hybrid hasn't tested any other charge. The valence-band top is the perfect cell's highest level, moved by r²SCAN's step from its k-point to the true top, and the gap of 1.9 eV is HSE06's by our DFT code.", "A hybrid can put a charge's structures and spins in another order than r²SCAN does, and tends to favour bonds between anions. So any other one that r²SCAN had relaxed was to be repeated too, if by r²SCAN's differences of energy it would come within 0.2 eV of being stable in HSE06, or within 0.8 eV where it has more such bonds than r²SCAN's choice. That added two runs, at a charge of 0 and −1, but none of them changes the stable states.", "As the Fermi level rises through the gap, the defect's charge goes from +3 to +1, then −1, then −2, then −3. (+3/+1) lies 0.45 eV above the valence-band top and 1.45 eV below the conduction-band bottom. It takes more than one electron at once (negative U), and there the charge +2 lies 0.15 eV higher. (+1/−1) lies 0.82 eV above the valence-band top and 1.08 eV below the conduction-band bottom. It takes more than one electron at once (negative U), and there the charge 0 lies 0.16 eV higher. (−1/−2) lies 0.91 eV above the valence-band top and 0.99 eV below the conduction-band bottom. (−2/−3) lies 1.30 eV above the valence-band top and 0.60 eV below the conduction-band bottom.", "Counting from the valence-band top, the study from r²SCAN's energies, in the same gap, has (+3/+1) at 0.39 eV; (+1/−1) at 0.63 eV; (−1/−2) unsettled at 0.84 eV; (−2/−3) at 1.36 eV. That study's energy at a charge of −2 isn't plain r²SCAN's, whose self-interaction tends to spread a carrier. The trapped hole's energy is taken from its orbital, as calculated in the same structure without that carrier.", "At a charge of −3, its 4 nearest As (at first 2.46 Å away) move about 0.2 Å inwards. At a charge of −2, with one unpaired electron and 64% of the atoms' spin on one As, its 4 nearest As (at first 2.46 Å away) move by up to 0.1 Å outwards and 0.2 Å inwards. At a charge of −1, with two unpaired electrons and 58% of the atoms' spin on two As, its 4 nearest As (at first 2.46 Å away) move about 0.1 Å inwards. At a charge of +1, one As atom nearby moves 2.3 Å, into the empty site, and then has 3 As at 2.50 Å. At a charge of +3, one As atom nearby moves 2.3 Å, into the empty site, and then has 3 As at 2.48 Å.", "With self-interaction taken out, the study in r²SCAN traps a hole 1.36 eV from the valence-band top, at a charge of −2. Methods can differ by half an eV or more on such a carrier, even on one structure.", "Each charge's spin was chosen at a k-point that splits degenerate levels, and in PBEsol unless another came close there, so a higher one may be the true one. At a charge of +1 and +3 it has in effect become As on Al's site beside a vacancy of As. No barrier to that change was calculated, so a plain vacancy may persist, with other levels. Only the nearest neighbours are listed, so longer bonds may be left out."]}, "run_times": {"this_property": ["Our DFT code, r²SCAN single point (8 atoms, 54 k-points): 6 s on 4 vCPUs (AMD EPYC).", "Our DFT code, HSE06 single point with band energies (8 atoms, 54 k-points, bands at 1 k-point): 14 s on 16 vCPUs (AMD EPYC).", "Our DFT code, r²SCAN single point with band energies (8 atoms, 5×5×5 k-mesh, bands at 4 k-points): 4 s on 4 vCPUs (AMD EPYC).", "Our DFT code, r²SCAN DFPT Γ-point phonons, permittivity and Born charges with their ground state (8 atoms, 5×5×5 k-mesh, further k-points of its own for the field's response): 24 s on 16 vCPUs (AMD EPYC).", "pydefect, finite-size charge corrections, 56 runs: 2 to 4 s each on 4 vCPUs, summing to 2.0 min.", "Its runs, timed or not, include those on the perfect crystal, and the semilocal search for the defect's structures."]}}